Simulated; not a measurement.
{"film": "amorphous In–Ga–Zn oxide (In:Ga:Zn = 1:3:6)", "defect": "one added H", "series": "Added H atoms in amorphous In–Ga–Zn oxide (In:Ga:Zn = 1:3:6), from site to site", "method": "Plane-wave PAW DFT in our DFT code, at the one k-point (¼, ¼, ¼) and at the film's own fixed lattice. r²SCAN found the structures, with the middle of a smooth cutoff at 330 eV in the searches and then at 540 eV. HSE06, DD-PBE0 and HISS are single points at those structures, at 510 eV. DD-PBE0 has 1/ε∞ = 0.288 of exact exchange, by the film's calculated ε∞, and HISS is a double range-separated hybrid. An even number of electrons was relaxed without spin, and then tested for a lower magnetic state in r²SCAN, but in the hybrids only at saddles with a narrow gap. \"HSE06, relaxed\" is no single point, but has each structure converged again in HSE06. At each charge DFT relaxed starting structures about the site, and for a full shell that stayed there a learned potential proposed more. The lowest form at the site was taken, which needn't be the lowest in the cell. Where hops were searched, it then settled, step by step, into any lower minimum that it reaches with its electrons kept, either over less than 0.2 eV or, if that minimum is no hop away, by a way no higher than its lowest hop. Values are for the settled form unless they say otherwise. H was searched throughout one sphere, of radius 3.5 Å about an O, so its forms lie at different places. At +1 it's a hydroxyl. At −1 it was searched as H⁻ on metal, and separately as a hydroxyl beside two electrons that metals trap within 4.2 Å of the H, and a level takes the lower of those in each method unless it says otherwise. That second search mostly began by drawing two metals together as the O between them made way. It had no learned potential, hops or settling, so how fast its form arises is unknown, and charge 0 wasn't started from it. A hop moves an O or H by over 1.5 Å to another site, or changes what an H is bonded to. It keeps any trapped electrons at every minimum and saddle on its way, and in r²SCAN has a barrier back of at least 0.15 eV. Its barrier is r²SCAN's highest saddle over the start, with no zero-point energy or correction for images. Where it has several, those within 0.1 eV of that one were tested too, and some lower ones, as where its prefactor is large. Its rate adds the waiting time over any of them that lengthens the wait by a quarter or more in some method. An untested one may still be the slowest. A rate is along that one way, and counts no time in any minimum but the start. A hop's end may fall further. A single hop may be undone, so these aren't the activation energies of diffusion. Climbing-image nudged elastic bands (NEBs) ran towards the likeliest neighbouring minima. A saddle was sought at each hump, and any that converged was relaxed down both sides, until saddles, or NEBs with no hump, joined the two ends, or a few rounds had run. The lowest hops found are given, with each sort of end in turn. Rates are from harmonic transition-state theory with quantum modes and no thermal expansion, times Skodje and Truhlar's tunnelling factor for a parabolic barrier. A prefactor is one saddle's rate divided by exp(−barrier/kT), so it includes the zero-point energy, which the barrier leaves out. Every method's rate has r²SCAN's prefactor, in which any other mode within 15 cm⁻¹ of zero counts as 15. The modes are the whole cell's, at the lower cutoff. Structures and charges are r²SCAN's. In, Ga and Zn count as bonded to O within 2.65, 2.35 and 2.5 Å, and to H within 2.45, 2.2 and 2.25. A bond to O is broken or made if it passes that by 0.15 Å on both sides. Coordinates are in Å from the O, the vacant site, the H or the middle of two H.", "film's_making": "The film is modelled by 8 cubic, periodic and stoichiometric cells of 154 atoms, with no surface and no hydrogen of their own. A learned potential cooled each from a melt, at 10 K/ps from 1,900 to 700 K, at no pressure. r²SCAN relaxed the cells to zero pressure, though a cube keeps a shear stress of about 1 GPa, and aged them: it put a vacancy (neutral, and +2) or a proton at each O, or a hydride beside each metal atom, relaxed, undid that and relaxed again, and kept any form that was over 0.04 eV lower with no O–O or metal–metal bond. A wider search can still find lower ones. A sputtered or ALD film isn't made so, and its structure may differ.", "known_errors": "At 34 sites r²SCAN's search was repeated with twice the effort and another seed. Of their 50 lowest barriers, 37 stayed within 0.05 eV. The rest moved by a median of 24%, and three several-fold, mostly as the defect began in another form. At the full cutoff and with opposite finite differences, 12 hops' r²SCAN prefactors moved by 0.08 of a decade (root mean square; 20%), but the harmonic approximation itself wasn't tested. Converged again in cells eight times as large, in r²SCAN at the lower cutoff, 61 barriers moved by 0.10 eV (root mean square; 12% of their mean), and most where the defect rearranges the film widely. Nine more had saddles whose filled level lay over r²SCAN's conduction edge or within 0.3 eV of it, and at least four of those ionised. Even with their electrons kept at the defect, the nine fell by 25% on average (17% in HSE06 at those structures), and two by over 75%. At the same structures, 31 r²SCAN barriers differed in VASP by 0.05 eV (root mean square; 6%). Against the RPA at the same structures, 36 barriers of defects with H were on average 12% lower in r²SCAN, and 7 to 8% in HSE06 and DD-PBE0, while HISS's scattered by 12%. For 24 of bare vacancies, the root mean square difference was 5% in HSE06 and DD-PBE0, 10% in r²SCAN and 14% in HISS. ", "lab_check": "We found no measurement of single hops in a film, or of H⁻'s, so only H⁺'s long-range diffusion was tested. For H⁺ in crystalline In₂O₃, HSE06's diffusivity at 450 °C was 6 times the measured one, within our bar of 30 times, but its activation energy was 44% (0.21 eV) too high, which misses our bar of 25%. In amorphous InGaZnO₄, HSE06's diffusivity (a geometric mean of eight cells) was off from four measured ones by a factor of 12 (from the logarithms' root mean square), within the bar of 30, being about 12 times too low at 100 °C and 19 times too high at 400. Its activation energy was 54% (0.44 eV) over the slope through those four, which misses the bar of 25%, and the other methods' were 46 to 68% over. The search was widened after the first comparison, in which HSE06 had a factor of 14 and 61%. The four are from one study, by way of a later paper's figure, of films rich in H whose ratio we took to be 1:1:1, and don't lie on one line: deuterium's slope up to 200 °C is 0.89 eV, and H's from 300 °C is 1.29. In crystalline ZnO, where we set no bar as measured slopes disagree, HSE06's diffusivity at 300 °C was about 85 times two measured ones, which traps may lower. Models of films' anneals and transistors' drift that were built on like calculations have missed their tests against measurements.", "cell": {"atoms": "In7 Ga21 Zn42 O84", "side_Å": 12.43, "film's_density_g/cm³": 5.44}, "site": "cell 6, site 73, an O that was chosen at random, apart from its cell's others", "charges": [{"charge": "+1", "start": {"hydrogen_is": "a hydroxyl", "hydrogen": [{"nearest_O_Å": 0.977, "next_O_Å": 2.0, "between_those_O_Å": 2.9, "nearest_O's_metals": "Ga at 1.89 Å (4 O), Zn at 2.10 Å (5 O), Zn at 2.21 Å (4 O)", "Bader_charge_e": 0.61}]}, "search": "32 relaxations at neighbouring places, 29 NEBs and 36 saddles", "hops": [{"hop": "the proton moves to another O", "saddles_on_the_way": 3, "H_moves_Å": [3.05], "film's_change": {"furthest_move": "In by 1.06 Å", "move_over_0.5_Å": "1 In", "bonds_broken": "1 In–O", "bonds_made": "3 In–O and 1 Ga–O"}, "saddle": {"its_unstable_mode_moves_most": "H", "hydrogen": [{"nearest_O_Å": 1.174, "next_O_Å": 1.29, "between_those_O_Å": 2.46, "nearest_O's_metals": "Zn at 2.05 Å (4 O), Zn at 2.15 Å (4 O), In at 2.16 Å (5 O)", "Bader_charge_e": 0.62}], "atoms_within_3.5_Å_of_the_moving_H_xyz": "H 0.00 0.00 0.00; O -0.24 0.33 -1.10; O 0.39 -0.32 1.18; Zn 0.01 -1.69 -1.37; In 0.51 2.32 -0.71; Zn 1.11 1.03 2.40; O 1.90 -1.56 -1.45; Ga 0.66 -1.83 2.16; O -2.87 -0.84 0.36; O 0.57 2.66 1.36; O -0.67 -2.97 -0.18; O 2.55 1.56 -0.77; Zn -0.22 0.18 -3.24; Zn 2.58 0.16 -2.11; Zn 3.03 -1.75 0.06", "imaginary_wavenumber_cm⁻¹": 687}, "end": {"hydrogen_is": "a hydroxyl", "hydrogen": [{"nearest_O_Å": 0.968, "next_O_Å": 2.26, "between_those_O_Å": 2.76, "nearest_O's_metals": "Zn at 2.00 Å (4 O), Zn at 2.09 Å (4 O), In at 2.24 Å (6 O)", "Bader_charge_e": 0.58}]}, "end_over_the_start_eV": {"r²SCAN": -0.47, "HSE06": -0.45, "DD-PBE0": -0.42, "HISS": -0.33, "HSE06, relaxed": -0.44}, "barrier_eV": {"r²SCAN": 0.52, "HSE06": 0.61, "DD-PBE0": 0.67, "HISS": 0.83, "HSE06, relaxed": 0.62}, "barrier's_range_across_methods": {"eV": 0.31, "percent_of_their_mean": 47}, "zero-point_change_eV": -0.19, "other_saddles_that_slow_it": [{"over_r²SCAN's_highest_eV": {"r²SCAN": -0.01, "HSE06": -0.03, "DD-PBE0": -0.04, "HISS": -0.05}, "imaginary_wavenumber_cm⁻¹": 83, "zero-point_change_eV": -0.09, "prefactor_THz": {"100 °C": 100.0, "250 °C": 61.0, "400 °C": 47.0}}], "rates": {"100 °C": {"prefactor_THz": 3200.0, "log10_of_the_rate_per_second": {"r²SCAN": 7.1, "HSE06": 6.0, "DD-PBE0": 5.4, "HISS": 3.4, "HSE06, relaxed": 6.0}, "range_in_decades": 3.7, "H's_rate_over_D's": 1.4}, "250 °C": {"prefactor_THz": 840.0, "log10_of_the_rate_per_second": {"r²SCAN": 8.9, "HSE06": 8.1, "DD-PBE0": 7.6, "HISS": 6.2, "HSE06, relaxed": 8.1}, "range_in_decades": 2.7, "H's_rate_over_D's": 1.3}, "400 °C": {"prefactor_THz": 420.0, "log10_of_the_rate_per_second": {"r²SCAN": 9.8, "HSE06": 9.2, "DD-PBE0": 8.9, "HISS": 7.8, "HSE06, relaxed": 9.2}, "range_in_decades": 2.1, "H's_rate_over_D's": 1.3}}, "notes": ["Its rates, and H's over D's (in r²SCAN), count the other saddle given too, while the barrier and the prefactor beside them are those of r²SCAN's highest alone. A height over it is from single points at both saddles, as the search left them, with spin tested only at a narrow gap. Relaxed HSE06 takes HSE06's."]}, {"hop": "the proton moves to another O", "saddles_on_the_way": 1, "H_moves_Å": [1.94], "film's_change": {"furthest_move": "Zn by 0.63 Å", "move_over_0.5_Å": "1 Zn and 2 O", "bonds_broken": "2 In–O and 1 Zn–O", "bonds_made": "1 In–O"}, "saddle": {"its_unstable_mode_moves_most": "H", "hydrogen": [{"nearest_O_Å": 1.191, "next_O_Å": 1.23, "between_those_O_Å": 2.41, "nearest_O's_metals": "Ga at 1.82 Å (4 O), Zn at 2.00 Å (4 O)", "Bader_charge_e": 0.62}], "atoms_within_3.5_Å_of_the_moving_H_xyz": "H 0.00 0.00 0.00; O -0.18 -1.18 0.04; O 0.33 1.18 0.02; Zn 1.48 0.53 1.46; Zn 0.03 -1.72 -1.87; Zn -0.98 2.13 1.29; In 0.53 1.70 -2.02; Ga 0.69 -2.46 0.99; O -0.60 -0.11 -2.75; O -2.55 1.21 0.56; Ga -2.91 -0.57 0.66; O 0.32 1.45 2.68; O 1.94 -1.34 2.01; O 2.50 0.89 -2.13; O -2.95 -1.49 -0.96", "imaginary_wavenumber_cm⁻¹": 603}, "end": {"hydrogen_is": "a hydroxyl", "hydrogen": [{"nearest_O_Å": 0.981, "next_O_Å": 1.93, "between_those_O_Å": 2.71, "nearest_O's_metals": "Zn at 2.03 Å (5 O), In at 2.16 Å (6 O), Zn at 2.19 Å (4 O)", "Bader_charge_e": 0.6}]}, "end_over_the_start_eV": {"r²SCAN": 0.43, "HSE06": 0.39, "DD-PBE0": 0.38, "HISS": 0.34, "HSE06, relaxed": 0.39}, "barrier_eV": {"r²SCAN": 0.78, "HSE06": 0.79, "DD-PBE0": 0.81, "HISS": 0.84, "HSE06, relaxed": 0.79}, "barrier's_range_across_methods": {"eV": 0.05, "percent_of_their_mean": 7}, "zero-point_change_eV": -0.11, "rates": {"100 °C": {"prefactor_THz": 930.0, "log10_of_the_rate_per_second": {"r²SCAN": 4.4, "HSE06": 4.3, "DD-PBE0": 4.1, "HISS": 3.7, "HSE06, relaxed": 4.3}, "range_in_decades": 0.7, "H's_rate_over_D's": 3.8}, "250 °C": {"prefactor_THz": 340.0, "log10_of_the_rate_per_second": {"r²SCAN": 7.0, "HSE06": 6.9, "DD-PBE0": 6.7, "HISS": 6.5, "HSE06, relaxed": 6.9}, "range_in_decades": 0.5, "H's_rate_over_D's": 2.6}, "400 °C": {"prefactor_THz": 190.0, "log10_of_the_rate_per_second": {"r²SCAN": 8.4, "HSE06": 8.4, "DD-PBE0": 8.2, "HISS": 8.0, "HSE06, relaxed": 8.4}, "range_in_decades": 0.4, "H's_rate_over_D's": 2.2}}}, {"hop": "the proton moves to another O", "saddles_on_the_way": 3, "H_moves_Å": [3.15], "film's_change": {"furthest_move": "Zn by 1.18 Å", "move_over_0.5_Å": "2 Zn, 1 In and 1 O", "bonds_broken": "1 In–O and 2 Zn–O", "bonds_made": "2 In–O, 1 Ga–O and 2 Zn–O"}, "saddle": {"its_unstable_mode_moves_most": "H", "hydrogen": [{"nearest_O_Å": 1.168, "next_O_Å": 1.3, "between_those_O_Å": 2.47, "nearest_O's_metals": "Ga at 1.87 Å (4 O), Zn at 2.02 Å (4 O), Zn at 2.07 Å (5 O)", "Bader_charge_e": 0.61}], "atoms_within_3.5_Å_of_the_moving_H_xyz": "H 0.00 0.00 0.00; O -0.53 0.33 0.98; O 0.47 -0.49 -1.11; Zn -2.04 0.02 -0.32; Zn 1.91 -1.20 -0.05; Ga -0.41 -1.08 2.20; O 0.76 -2.21 1.27; O -1.71 1.43 -1.50; Zn 1.30 0.96 -2.14; O -2.01 -1.99 -0.23; O 1.32 2.43 -0.84; Zn -0.04 1.82 2.35; Zn 0.22 -2.16 -2.15; O 2.91 0.18 1.00; Ga 2.52 1.98 0.46; In -0.77 3.12 -0.83; O 0.76 0.00 3.30", "imaginary_wavenumber_cm⁻¹": 774}, "end": {"hydrogen_is": "a hydroxyl", "hydrogen": [{"nearest_O_Å": 1.0, "next_O_Å": 1.63, "between_those_O_Å": 2.59, "nearest_O's_metals": "Zn at 1.93 Å (4 O), Zn at 1.97 Å (4 O), Zn at 2.05 Å (4 O)", "Bader_charge_e": 0.61}]}, "end_over_the_start_eV": {"r²SCAN": 0.21, "HSE06": 0.25, "DD-PBE0": 0.29, "HISS": 0.46, "HSE06, relaxed": 0.25}, "barrier_eV": {"r²SCAN": 0.84, "HSE06": 0.92, "DD-PBE0": 0.99, "HISS": 1.22, "HSE06, relaxed": 0.92}, "barrier's_range_across_methods": {"eV": 0.38, "percent_of_their_mean": 39}, "zero-point_change_eV": -0.18, "rates": {"100 °C": {"prefactor_THz": 890.0, "log10_of_the_rate_per_second": {"r²SCAN": 3.6, "HSE06": 2.6, "DD-PBE0": 1.6, "HISS": -1.5, "HSE06, relaxed": 2.5}, "range_in_decades": 5.2, "H's_rate_over_D's": 4.1}, "250 °C": {"prefactor_THz": 200.0, "log10_of_the_rate_per_second": {"r²SCAN": 6.2, "HSE06": 5.5, "DD-PBE0": 4.8, "HISS": 2.5, "HSE06, relaxed": 5.4}, "range_in_decades": 3.7, "H's_rate_over_D's": 2.8}, "400 °C": {"prefactor_THz": 94.0, "log10_of_the_rate_per_second": {"r²SCAN": 7.7, "HSE06": 7.1, "DD-PBE0": 6.6, "HISS": 4.8, "HSE06, relaxed": 7.1}, "range_in_decades": 2.9, "H's_rate_over_D's": 2.2}}}]}, {"charge": "−1", "start": {"hydrogen_is": "H on metal", "hydrogen": [{"nearest_O_Å": 2.448, "its_metals": "Zn at 1.69 Å (4 O), Ga at 1.74 Å (4 O)", "Bader_charge_e": -0.46}]}, "search": "40 relaxations at neighbouring places, 19 NEBs and 22 saddles", "ionising": "It can give electrons to the conduction band, as it becomes a hydroxyl. In r²SCAN the lowest such way found has its top 1.18 eV over the start. That is only an upper bound, and has no rate, since the band lies well over its true edge at this k-point.", "hops": [{"hop": "H moves among the metals", "saddles_on_the_way": 1, "H_moves_Å": [2.85], "film's_change": {"furthest_move": "O by 0.62 Å", "move_over_0.5_Å": "1 O", "bonds_broken": "1 Zn–O", "bonds_made": "1 Zn–O"}, "saddle": {"its_unstable_mode_moves_most": "H", "hydrogen": [{"nearest_O_Å": 2.344, "its_metals": "Ga at 1.67 Å (4 O), Zn at 2.15 Å (4 O)", "Bader_charge_e": -0.45}], "atoms_within_3.5_Å_of_the_moving_H_xyz": "H 0.00 0.00 0.00; Ga -0.58 0.95 -1.25; Zn -0.43 -0.27 2.09; O 1.40 0.54 1.80; Zn 1.12 -1.29 -1.61; O -0.73 -0.82 -2.14; O 0.29 2.56 -0.39; O -2.27 1.57 -0.90; O -0.49 -2.25 1.83; Zn 1.20 2.47 1.34; Zn 2.98 -0.04 0.82; O 2.89 -1.28 -0.70; Zn -3.19 0.58 0.48; O -2.63 -0.45 2.01; O -0.02 1.63 -2.95; O 0.92 -3.12 -0.89; Ga -2.36 -1.52 -1.92", "imaginary_wavenumber_cm⁻¹": 300}, "end": {"hydrogen_is": "H on metal", "hydrogen": [{"nearest_O_Å": 2.48, "its_metals": "Zn at 1.63 Å (4 O), Zn at 1.90 Å (4 O), Ga at 2.12 Å (4 O)", "Bader_charge_e": -0.47}]}, "end_over_the_start_eV": {"r²SCAN": 0.01, "HSE06": 0.01, "DD-PBE0": 0.01, "HISS": 0.02, "HSE06, relaxed": 0.0}, "barrier_eV": {"r²SCAN": 0.41, "HSE06": 0.43, "DD-PBE0": 0.45, "HISS": 0.5, "HSE06, relaxed": 0.44}, "barrier's_range_across_methods": {"eV": 0.08, "percent_of_their_mean": 18}, "zero-point_change_eV": -0.05, "rates": {"100 °C": {"prefactor_THz": 16.0, "log10_of_the_rate_per_second": {"r²SCAN": 7.6, "HSE06": 7.3, "DD-PBE0": 7.2, "HISS": 6.5, "HSE06, relaxed": 7.3}, "range_in_decades": 1.1, "H's_rate_over_D's": 1.6}, "250 °C": {"prefactor_THz": 12.0, "log10_of_the_rate_per_second": {"r²SCAN": 9.1, "HSE06": 8.9, "DD-PBE0": 8.8, "HISS": 8.3, "HSE06, relaxed": 8.9}, "range_in_decades": 0.8, "H's_rate_over_D's": 1.4}, "400 °C": {"prefactor_THz": 10.0, "log10_of_the_rate_per_second": {"r²SCAN": 9.9, "HSE06": 9.8, "DD-PBE0": 9.7, "HISS": 9.3, "HSE06, relaxed": 9.7}, "range_in_decades": 0.6, "H's_rate_over_D's": 1.3}}}, {"hop": "H moves among the metals", "saddles_on_the_way": 2, "H_moves_Å": [3.86], "film's_change": {"furthest_move": "Ga by 0.98 Å", "move_over_0.5_Å": "1 Ga, 2 Zn and 1 O", "bonds_broken": "1 Ga–O and 3 Zn–O", "bonds_made": "1 Ga–O and 1 Zn–O"}, "saddle": {"its_unstable_mode_moves_most": "H", "hydrogen": [{"nearest_O_Å": 2.45, "its_metals": "Zn at 1.70 Å (4 O)", "Bader_charge_e": -0.47}], "atoms_within_3.5_Å_of_the_moving_H_xyz": "H 0.00 0.00 0.00; Zn -0.38 0.68 1.52; Ga 0.33 -2.20 0.33; Zn 1.10 -0.10 -1.99; O -0.73 0.56 -2.27; O -0.45 -1.53 1.87; O 1.32 1.76 1.40; O 0.94 -1.99 -1.42; O -2.49 0.62 1.46; O 2.87 -0.06 -1.14; Ga -0.74 2.38 -1.87; Zn 2.90 1.19 0.36; Zn -2.37 -1.41 1.67; Ga -2.35 -0.26 -2.25; O 2.15 -2.51 1.04", "imaginary_wavenumber_cm⁻¹": 124}, "end": {"hydrogen_is": "H on metal", "hydrogen": [{"nearest_O_Å": 2.173, "its_metals": "Ga at 1.57 Å (3 O), Zn at 1.90 Å (4 O)", "Bader_charge_e": -0.47}]}, "end_over_the_start_eV": {"r²SCAN": -0.02, "HSE06": -0.04, "DD-PBE0": -0.03, "HISS": -0.01, "HSE06, relaxed": -0.04}, "barrier_eV": {"r²SCAN": 0.82, "HSE06": 0.84, "DD-PBE0": 0.86, "HISS": 0.95, "HSE06, relaxed": 0.84}, "barrier's_range_across_methods": {"eV": 0.13, "percent_of_their_mean": 15}, "zero-point_change_eV": -0.08, "rates": {"100 °C": {"prefactor_THz": 190.0, "log10_of_the_rate_per_second": {"r²SCAN": 3.2, "HSE06": 3.0, "DD-PBE0": 2.7, "HISS": 1.4, "HSE06, relaxed": 3.0}, "range_in_decades": 1.8, "H's_rate_over_D's": 1.4}, "250 °C": {"prefactor_THz": 130.0, "log10_of_the_rate_per_second": {"r²SCAN": 6.2, "HSE06": 6.0, "DD-PBE0": 5.9, "HISS": 4.9, "HSE06, relaxed": 6.1}, "range_in_decades": 1.3, "H's_rate_over_D's": 1.3}, "400 °C": {"prefactor_THz": 110.0, "log10_of_the_rate_per_second": {"r²SCAN": 7.9, "HSE06": 7.8, "DD-PBE0": 7.6, "HISS": 6.9, "HSE06, relaxed": 7.8}, "range_in_decades": 1.0, "H's_rate_over_D's": 1.2}}}]}], "note_on_the_runs": "A run of rough relaxations has up to four, with the time of all and the steps of the longest.", "run_times": ["rough r²SCAN relaxations of a search, in our DFT code, 19 runs (155 atoms): 125 to 500 s each on 8 vCPUs (AMD EPYC).", "rough r²SCAN bands, with their saddles and descents, in our DFT code, 48 runs (155 atoms): 153 to 2,209 s each on 8 vCPUs (AMD EPYC, Intel Xeon).", "r²SCAN saddle search and single point, in our DFT code, 6 runs (155 atoms): 256 to 731 s each on 8 vCPUs (AMD EPYC).", "single points in HSE06, DD-PBE0, HISS, with the search for lower states, in our DFT code, 10 runs (155 atoms): 35 to 79 s each on one H200.", "HSE06 saddle search and single point, in our DFT code, 5 runs (155 atoms): 22 to 33 s each on one H200.", "r²SCAN relaxation and single point, in our DFT code, 5 runs (155 atoms): 186 to 264 s each on 8 vCPUs (AMD EPYC).", "HSE06 relaxation and single point, in our DFT code, 5 runs (155 atoms): 20 to 26 s each on one H200.", "the whole cell's rough r²SCAN force constants, by finite differences, in our DFT code, 7 runs (155 atoms): 137 to 178 s each on one H200.", "the whole cell's rough r²SCAN force constants, by finite differences, in our DFT code (155 atoms): 168 s on one H100.", "single points in r²SCAN, HSE06, DD-PBE0, HISS, with the search for lower states, in our DFT code, 2 runs (155 atoms): 43 s each on one H100."]}